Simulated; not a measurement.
{"formula": "Cs4ZnS3", "space_group": "P2_1/c", "property": "electric field gradients and quadrupole couplings", "method": {"name": "r²SCAN+rVV10", "program": "dft", "known_error": "In our tests on 74 crystals, 83 quadrupole couplings of various elements lay typically 10% from the measured ones, and within 25% four times in five, though small ones can be far off."}, "notes": ["The gradients are for atoms at rest. Vzz is the tensor's principal value of largest size. A coupling is the size of eQVzz/h, for the isotope's tabulated quadrupole moment Q (Stone, IAEA, INDC(NDS)-0833, 2021). A site's number counts its element's sites in the structure's order.", "The remaining notes are on the crystal's structure and ground state.", "The gap in r²SCAN+rVV10 is typically 20 to 30% too narrow, by our tests."], "values": {"sites": {"Cs1": {"Vzz_1e21_V_per_m2": -8.29, "asymmetry": 0.17, "isotope": "133Cs", "quadrupole_coupling_size_MHz": 0.688, "highest_NQR_line_MHz": 0.147}, "Cs2": {"Vzz_1e21_V_per_m2": 6.68, "asymmetry": 0.62, "isotope": "133Cs", "quadrupole_coupling_size_MHz": 0.554, "highest_NQR_line_MHz": 0.114}, "Cs3": {"Vzz_1e21_V_per_m2": 2.2, "asymmetry": 0.36, "isotope": "133Cs", "quadrupole_coupling_size_MHz": 0.182, "highest_NQR_line_MHz": 0.039}, "Cs4": {"Vzz_1e21_V_per_m2": 10.0, "asymmetry": 0.66, "isotope": "133Cs", "quadrupole_coupling_size_MHz": 0.831, "highest_NQR_line_MHz": 0.17}, "Zn": {"Vzz_1e21_V_per_m2": 15.9, "asymmetry": 0.04, "Vzz_axis": "at 90° to its shortest bond (to S)", "isotope": "67Zn", "quadrupole_coupling_size_MHz": 46.9, "highest_NQR_line_MHz": 14.1}, "S1": {"Vzz_1e21_V_per_m2": 5.99, "asymmetry": 0.68, "isotope": "33S", "quadrupole_coupling_size_MHz": 10.1, "highest_NQR_line_MHz": 5.4}, "S2": {"Vzz_1e21_V_per_m2": 5.91, "asymmetry": 0.71, "isotope": "33S", "quadrupole_coupling_size_MHz": 9.93, "highest_NQR_line_MHz": 5.37}, "S3": {"Vzz_1e21_V_per_m2": 6.16, "asymmetry": 0.48, "isotope": "33S", "quadrupole_coupling_size_MHz": 10.3, "highest_NQR_line_MHz": 5.36}}}, "structure": {"cell": {"a": 8.35, "b": 19.284, "c": 8.162, "beta": 112.66}, "sites": [["Cs", "4e", 0.1429, 0.0662, 0.1495], ["Cs", "4e", 0.2037, 0.7107, 0.16], ["Cs", "4e", 0.3216, 0.5017, 0.1802], ["Cs", "4e", 0.3384, 0.1965, 0.7975], ["Zn", "4e", 0.2807, 0.6145, 0.7835], ["S", "4e", 0.0241, 0.5995, 0.8078], ["S", "4e", 0.2985, 0.601, 0.5176], ["S", "4e", 0.4827, 0.1454, 0.4773]], "relaxed_in": "r²SCAN+rVV10", "starting_structure": "a guess, made by putting other elements into another crystal's structure, and relaxing or resizing it with learned potentials"}, "ground_state": {"method": "r²SCAN+rVV10", "program": "dft", "energy_above_hull_meV_per_atom": 6, "magnetic_order": "none"}, "notes_on_the_results": {"notes": ["Among the atoms of Zn, Vzz lies along 2 different directions."]}, "run_times": {"this_property": ["r²SCAN+rVV10 single point with electric field gradients (32 atoms, 30 k-points): 61 s on 16 vCPUs (Intel Xeon)."]}}